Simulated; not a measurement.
{"subject": "Diffusion of one Ni adatom on Pt(100)", "series": ["Adatoms on Pt(100), in which the adatom changes", "Ni adatoms on metals' fcc (100) faces, in which the substrate's metal changes"], "substrate": "The cell has Pt₈₀ and one adatom, in 11.10 × 11.10 Å at 90°, and is 23.4 Å high. It was cut from the fcc crystal (a = 3.926 Å in r²SCAN+rVV10), with close-packed rows along x, and its lowest 32 atoms are held. The clean slab was relaxed in each semilocal method, also from one random shake, which found nothing lower by over 0.02 eV. No other reconstruction was tried, whatever the real face does.", "method": {"r²SCAN+rVV10": "Plane-wave PAW in the DFT code, with a cutoff of 570 eV (the middle of a smooth one), 3 × 3 k-points centred on Γ, Gaussian smearing of 0.15 eV extrapolated to zero, and a dipole correction. Spin is collinear, with a free moment. Each site and saddle is converged to 0.03 eV/Å on DFT's own forces, and each saddle's DFT curvature along its path is negative or nearly zero, unless a doubt says otherwise. Forces had an SCF tolerance of 1e-6 eV an atom, which is looser than the default. Each energy had the default, and the program's search for lower electronic states.", "PBEsol": "Converged in the same way at its own lattice constant (-0.2%), with a cutoff of 420 eV. Its points began at r²SCAN+rVV10's, and it had no search of its own for other sites or paths.", "RPBE": "Converged in the same way at its own lattice constant (+1.7%), with a cutoff of 420 eV. Its points began at r²SCAN+rVV10's, and it had no search of its own for other sites or paths.", "search": "The learned potential PET-OMat-S v1.0.0, corrected to this case's 25 r²SCAN+rVV10 points, proposed the structures. From 5 unlike places it found 1 site and traced 1 path between sites, and 2 exchanges with one surface atom, of which DFT followed the lowest if it came within about 0.6 eV of the hops. Every energy here is DFT's, but which sites a saddle joins, and the stability of each point in other directions, rest on that corrected potential.", "left_out": "The energies have no zero-point or thermal part, and no spin–orbit coupling. The cell is neutral, and the surface has no defects but those named."}, "known_errors": ["Against 87 measured barriers on flat faces, mostly of metals, r²SCAN+rVV10's median error is 26% (0.08 eV), more often too high than too low, which misses our mark of 20%. Between cases that share an adatom or a substrate and differ by over 0.1 eV, it has the right order in 169 of 186 pairs, with a mean error of 47% of the mean difference. The measurements have errors too, and those of different laboratories sometimes differ severalfold. On the 67 that all three have, the median errors are 25% in r²SCAN+rVV10, 26% in PBEsol and 19% in RPBE.", "Against 26 measured adsorption energies of metal atoms, nearly all on metals, r²SCAN+rVV10's median error is 26% (0.53 eV; always guessing the measured median gives 15%), and it binds too strongly in 21. That misses our mark of 10%.", "A harder search from other starts, begun on another potential, was made for 24 random cases of this sort. It changed none of 31 barriers by over 0.03 eV, and 2 more had a value in only one of the searches. Rearranged structures are only met by chance, and it met one over 0.1 eV below the usual search's lowest in 1 of those cases. In one its lowest site was 1.6 eV (20%) higher.", "In 15 random cases on flat metals, two more layers with a finer k-mesh and more vacuum changed barriers by a mean of 0.01 eV (2% of their mean size) and at most 0.03 eV, and adsorption energies by a mean of 0.04 eV (1% or less of their mean size) and at most 0.14 eV. In 1 case the larger cell gave no barrier. In one more the two cells' lowest sites were unlike structures, 2.8 eV apart.", "In 11 random cases on flat metals, a wider cell changed barriers by a mean of 0.01 eV (3% of their mean size) and at most 0.07 eV, and adsorption energies by a mean of 0.04 eV (1% of their mean size) and at most 0.11 eV. In one more the two cells' lowest sites were unlike structures, 1.1 eV apart."], "meanings": "An adsorption energy is from the clean slab and the free atom, and is negative where the atom binds. A barrier for hopping is the highest saddle on the lowest route that was found from the adatom's lowest site to a copy of it, less that site's energy. A structure counts as rearranged, and not as a site, if an atom of the slab has left its place, or if the adatom lies over 2 Å below where it would touch the slab from above (by covalent radii). In an exchange the adatom takes a surface atom's place, and that atom becomes the adatom. Its barrier also counts from the lowest site.", "energies_eV": {"barrier for hopping, in the easiest direction": {"r²SCAN+rVV10": 0.973, "PBEsol": 1.062, "RPBE": 0.902}, "barrier for exchange with a surface atom": {"r²SCAN+rVV10": 0.666, "PBEsol": 0.729, "RPBE": 0.514}, "adsorption energy": {"r²SCAN+rVV10": -4.885, "PBEsol": -5.201, "RPBE": -4.014}}, "agreement_between_methods": ["The barrier for hopping spans 0.160 eV among these 3 methods, or 16% of their mean size.", "The adsorption energy spans 1.187 eV among these 3 methods, or 25% of their mean size.", "Of the easiest hop and exchange, exchange is lower in r²SCAN+rVV10, PBEsol and RPBE.", "They agree on the sign of each energy that more than one of them gives."], "rates_per_second": {"about": "At 25, 100, 250 and 400 °C, for crossing one copy of that saddle from the site that its barrier counts from, by transition-state theory with no tunnelling or recrossing. Every method takes r²SCAN+rVV10's prefactors, which treat the adatom alone, on a held slab, as a quantum harmonic oscillator. The prefactors haven't been checked against measurements, and an error of 0.1 eV in a barrier changes a rate 49-fold at 25 °C and 5.6-fold at 400 °C.", "hopping, in the easiest direction": {"prefactor": "4.0e12, 4.0e12, 4.0e12, 4.0e12 (from vibrations of 4.8, 5.0 and 5.8 THz at the site, and 5.4 and 6.5 THz across the saddle)", "r²SCAN+rVV10": "1.4e-4, 2.9e-1, 1.7e3, 2.1e5", "PBEsol": "4.5e-6, 1.8e-2, 2.3e2, 4.5e4", "RPBE": "2.3e-3, 2.6e0, 8.2e3, 7.0e5", "fastest_over_slowest": "5.1e2, 1.4e2, 35, 16"}, "exchange with a surface atom": {"prefactor": "4.0e12, 4.0e12, 4.0e12, 4.0e12 (assumed to be that for hopping in the easiest direction, so these rates may be tenfold off or more)", "r²SCAN+rVV10": "2.2e1, 4.1e3, 1.5e6, 4.1e7", "PBEsol": "1.9e0, 5.7e2, 3.8e5, 1.4e7", "RPBE": "8.3e3, 4.6e5, 4.5e7, 5.7e8", "fastest_over_slowest": "4.3e3, 8.0e2, 1.2e2, 41"}}, "routes_in_r²SCAN+rVV10": {"barrier for hopping, in the easiest direction": "Routes of this height span the whole plane. On the corrected potential one of them has 1 move, of 2.8 Å, and advances by (2.8, 0.0) Å.", "barrier for exchange with a surface atom": "On the corrected potential the Pt atom that is pushed out ends 3.8 Å from where the adatom was."}, "sites_and_saddles_in_r²SCAN+rVV10": {"lowest site": {"place": "a fourfold hollow", "nearest_neighbours_A": "1 Pt at 2.45, 2 Pt at 2.46, 1 Pt at 2.51", "height_over_the_clean_slab's_outermost_atom_A": 1.48, "most_displaced_atom_of_the_slab": "Pt, by 0.10 Å", "adatom's_Bader_charge_e": 0.5, "adatom's_Hirshfeld_moment_muB": 1.32, "cell's_moment_muB": 2.33, "change_in_the_work_function_eV": -0.31, "atoms_around_the_adatom_A": "Ni 0.00 0.00 0.00; Pt -1.42 1.42 -1.40; Pt -1.40 -1.45 -1.41; Pt 1.45 1.40 -1.41; Pt 1.46 -1.46 -1.42; Pt 0.02 -0.02 -3.35"}, "saddle of the hop": {"energy_over_the_lowest_site_eV": 0.973, "place": "a bridge", "nearest_neighbours_A": "2 Pt at 2.36", "height_over_the_clean_slab's_outermost_atom_A": 1.82, "most_displaced_atom_of_the_slab": "Pt, by 0.15 Å", "adatom's_Bader_charge_e": 0.51, "adatom's_Hirshfeld_moment_muB": 1.39, "cell's_moment_muB": 2.13, "change_in_the_work_function_eV": -0.53, "adatom's_rough_share_of_the_motion_along_the_path": 0.95, "atoms_around_the_adatom_A": "Ni 0.00 0.00 0.00; Pt 0.00 1.54 -1.79; Pt 0.01 -1.54 -1.79; Pt -2.76 -1.39 -1.79; Pt 2.76 1.39 -1.79; Pt -2.77 1.40 -1.79; Pt 2.77 -1.40 -1.79; Pt -1.37 0.00 -3.70; Pt 1.37 0.00 -3.70"}, "saddle of the exchange": {"energy_over_the_lowest_site_eV": 0.666, "nearest_neighbours_A": "1 Pt at 2.37, 2 Pt at 2.47, 1 Pt at 2.55", "height_over_the_clean_slab's_outermost_atom_A": 0.5, "most_displaced_atom_of_the_slab": "Pt, by 1.90 Å, with its neighbours 1 Ni at 2.37, 2 Pt at 2.52, 1 Pt at 2.85 Å", "adatom's_Bader_charge_e": 0.53, "adatom's_Hirshfeld_moment_muB": 1.22, "cell's_moment_muB": 2.62, "change_in_the_work_function_eV": -0.12, "adatom's_rough_share_of_the_motion_along_the_path": 0.66, "atoms_around_the_adatom_A": "Ni 0.00 0.00 0.00; Pt -1.57 -1.57 0.81; Pt -0.65 2.33 -0.47; Pt 2.33 -0.65 -0.47; Pt 0.75 0.75 -2.32; Pt 2.16 2.16 -0.47; Pt -1.94 0.76 -2.30; Pt 0.76 -1.94 -2.30; Pt -0.54 -3.48 -0.46; Pt -3.48 -0.54 -0.46; Pt -1.94 -1.94 -2.34; Pt -3.40 2.23 -0.49; Pt 2.23 -3.40 -0.49"}, "end of the exchange": {"nearest_neighbours_A": "1 Pt at 2.48, 1 Pt at 2.58, 2 Pt at 2.64, 2 Pt at 2.73, 1 Pt at 2.77, 2 Pt at 2.98", "height_over_the_clean_slab's_outermost_atom_A": -0.02, "most_displaced_atom_of_the_slab": "Pt, by 2.38 Å, with its neighbours 1 Ni at 2.48, 2 Pt at 2.56, 1 Pt at 2.64 Å", "place": "in the place of the atom that it pushed out", "adatom's_Bader_charge_e": 0.57, "adatom's_Hirshfeld_moment_muB": 1.22, "cell's_moment_muB": 3.19, "change_in_the_work_function_eV": -0.22, "atoms_around_the_adatom_A": "Ni 0.00 0.00 0.00; Pt -1.38 -1.38 1.54; Pt 1.28 1.28 -1.84; Pt -1.45 1.26 -1.81; Pt 1.26 -1.45 -1.81; Pt -0.08 2.73 0.02; Pt 2.73 -0.08 0.02; Pt -1.46 -1.46 -1.84; Pt -0.03 -2.98 0.07; Pt -2.98 -0.03 0.07; Pt 2.70 2.70 0.01; Pt -0.09 -0.09 -3.83; Pt 2.71 -2.87 0.03; Pt -2.87 2.71 0.03; Pt -2.92 -2.92 0.05"}}, "clean_surface": {"work_function_eV": {"r²SCAN+rVV10": 5.83, "PBEsol": 5.8, "RPBE": 5.51}, "top_layer's_d_band_centre_from_the_Fermi_level_eV": {"r²SCAN+rVV10": {"Pt": -2.22}}}, "free_atom": {"moment_muB": {"r²SCAN+rVV10": 2.0, "PBEsol": 2.0, "RPBE": 2.0}}, "run_times": ["r²SCAN+rVV10 relaxation of a bulk metal in the DFT code (1 atoms): 10 s on 8 vCPUs (AMD EPYC).", "r²SCAN+rVV10 relaxation of a clean slab (80 atoms): 942 s on 16 vCPUs (AMD EPYC).", "search for sites and paths on the learned potential PET-OMat-S v1.0.0 (81 atoms): 66 s on 8 vCPUs (Intel Xeon).", "r²SCAN+rVV10 single points that steer the search in the DFT code, 5 runs (81 atoms): 21 to 35 s each on one H100.", "search for sites and paths on the learned potential PET-OMat-S v1.0.0, corrected to the DFT points so far, 3 runs (81 atoms): 112 to 171 s each on 8 vCPUs (AMD EPYC, Intel Xeon).", "r²SCAN+rVV10 points that settle a minimum, and its search for lower states, in the DFT code, 2 runs (81 atoms): 94 to 114 s each on one H100.", "r²SCAN+rVV10 points that settle a saddle, and its search for lower states, in the DFT code, 2 runs (81 atoms): 87 to 118 s each on one H100.", "r²SCAN+rVV10 single point of a clean slab, with the search for lower states, in the DFT code (80 atoms): 872 s on 16 vCPUs (AMD EPYC).", "r²SCAN+rVV10 states of a free atom in the DFT code (1 atoms): 123 s on 8 vCPUs (AMD EPYC).", "r²SCAN+rVV10 single points for the adatom's vibrations in the DFT code, 2 runs (81 atoms): 71 to 96 s each on one H100.", "PBEsol relaxation of a bulk metal in the DFT code (1 atoms): 7 s on 8 vCPUs (AMD EPYC).", "PBEsol relaxation of a clean slab, 2 runs (80 atoms): 21 to 359 s each on 16 vCPUs (AMD EPYC).", "PBEsol single point of a clean slab, with the search for lower states, in the DFT code (80 atoms): 288 s on 16 vCPUs (AMD EPYC).", "PBEsol states of a free atom in the DFT code (1 atoms): 58 s on 8 vCPUs (AMD EPYC).", "PBEsol points that settle a minimum, and its search for lower states, in the DFT code (81 atoms): 46 s on one H100.", "PBEsol points that settle a saddle, and its search for lower states, in the DFT code, 2 runs (81 atoms): 45 to 58 s each on one H100.", "RPBE relaxation of a bulk metal in the DFT code (1 atoms): 8 s on 8 vCPUs (AMD EPYC).", "RPBE relaxation of a clean slab, 2 runs (80 atoms): 20 to 306 s each on 16 vCPUs (AMD EPYC).", "RPBE single point of a clean slab, with the search for lower states, in the DFT code (80 atoms): 298 s on 16 vCPUs (AMD EPYC).", "RPBE states of a free atom in the DFT code (1 atoms): 18 s on 8 vCPUs (AMD EPYC).", "RPBE points that settle a minimum, and its search for lower states, in the DFT code (81 atoms): 38 s on one H100.", "RPBE points that settle a saddle, and its search for lower states, in the DFT code, 2 runs (81 atoms): 42 to 60 s each on one H100."]}